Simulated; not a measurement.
{"material": "WSe₂ on SnS", "family": "stacked monolayers of unlike semiconductors", "design": {"first": "SnS", "second": "WSe2"}, "what": "The band offsets of one monolayer on another. The barrier for an electron is the second sheet's conduction edge less the first's, and for a hole the first's valence edge less the second's. Where a sheet's two faces are of different elements, the one named last faces the other sheet. A polar sheet's free structure may be given either way up. No sheet's stability was tested. Structures are Cartesian, in Å.", "method": "Each free sheet is relaxed in r²SCAN+rVV10 within its structure type, after a rough relaxation in PBEsol. Its band edges against the vacuum are HSE06's, with r²SCAN's shift by spin–orbit coupling. A slightly strained common cell, relaxed in r²SCAN+rVV10, adds the dipole that joining makes. It stands for a twisted or incommensurate stack, on which the spacing and binding depend. The sheets' mixing of states and screening of each other are left out, as are excitons, and an alloy is one ordered cell. All is in VASP, without spin polarisation.", "check_against_measurements": {"summary": "No barrier for electrons was scored against a measurement in this family. Five between dichalcogenides of Mo, W or Pt were missed by 0.07 eV on average (Baranowski 2017, Li 2021, Catanzaro 2023, Zhao 2024, Zhang 2025). The one that was found for another sheet, from MoS₂ into BN, is converted from two measurements for holes that disagree (Xing 2020, Huberich 2026), and the calculation is 1.3 eV under their mean. The barrier for holes failed its check, mostly through doubtful measurements that it missed by up to 2.8 eV, as from WSe₂ into SnS₂ (Zribi 2019). It was 0.4 to 0.5 eV too small into BN from three dichalcogenides (Ulstrup 2019, Sushko 2020, Magorrian 2022), and 0.4 too large from MoSe₂ into PbI₂ (Xiao 2020). From WS₂ into GaS it is 0.97 eV, against 0.58 for stoichiometric GaS and 0.92 for a sulphur-poor film (Lu 2021). The least change below is a guess from those misses. No binding energy was checked.", "properties": {"barrier for electrons": {"bar": "unchecked", "least_change_taken_as_resolved": "0.6 eV"}}, "failed": {"barrier for holes": "an error in a change of 1.12 eV, against a bar of 0.35 and 1.07 for predicting no change, mostly through three doubtful measurements among nine"}}, "caution": "Some of these results are doubtful; see the notes after them.", "first": {"name": "SnS", "formula": "SnS", "structure_type": "puckered, like black phosphorus", "edges_against_the_facing_vacuum_eV": {"r2SCAN": {"valence": -4.925, "conduction": -3.03}, "HSE06": {"valence": -5.128, "conduction": -2.912}, "HSE06_with_spin_orbit_shift": {"valence": -5.123, "conduction": -2.997}}, "edges_in_this_cell's_zone": ["0.56 Å⁻¹ from Γ", "0.66 Å⁻¹ from Γ"], "gap_eV": 2.126, "least_direct_gap_eV": 2.324, "vacuum_rise_from_far_to_facing_side_eV": -0.0, "before_relaxing": {"symbols": ["Sn", "S", "Sn", "S"], "cell": [[4.026, 0.0, 0.0], [0.0, 4.4408, 0.0], [0.0, 0.0, 16.5864]], "positions": [[0.0, 0.177632, 9.5864], [2.013, 2.042768, 9.5864], [2.013, 2.398032, 7.0], [0.0, -0.177632, 7.0]]}, "relaxed": {"symbols": ["Sn", "S", "Sn", "S"], "cell": [[3.966142, 0.0, 0.0], [0.0, 4.347258, 0.0], [0.0, 0.0, 16.953471]], "positions": [[0.0, 0.215361, 9.953471], [1.983071, 1.958268, 9.53263], [1.983071, 2.38899, 7.0], [0.0, 4.131897, 7.420841]]}}, "second": {"name": "WSe2", "formula": "WSe2", "structure_type": "trigonal prisms, like MoS₂", "edges_against_the_facing_vacuum_eV": {"r2SCAN": {"valence": -5.308, "conduction": -3.622}, "HSE06": {"valence": -5.493, "conduction": -3.472}, "HSE06_with_spin_orbit_shift": {"valence": -5.248, "conduction": -3.527}}, "edges_in_this_cell's_zone": ["K", "K"], "gap_eV": 1.72, "least_direct_gap_eV": 1.72, "vacuum_rise_from_far_to_facing_side_eV": -0.0, "before_relaxing": {"symbols": ["Se", "W", "Se"], "cell": [[3.3667, 0.0, 0.0], [-1.68335, 2.915648, 0.0], [0.0, 0.0, 17.362545]], "positions": [[-0.0, 1.943765, 7.0], [0.0, 0.0, 8.681272], [-0.0, 1.943765, 10.362545]]}, "relaxed": {"symbols": ["Se", "W", "Se"], "cell": [[3.304491, 0.0, 0.0], [-1.652245, 2.861773, 0.0], [0.0, 0.0, 17.333978]], "positions": [[-0.0, 1.907849, 7.0], [-0.0, 0.0, 8.666989], [-0.0, 1.907849, 10.333978]]}}, "alignment": "type II, with electrons in WSe₂ and holes in SnS, 1.60 eV apart", "barriers_from_first_into_second_eV": {"electron": -0.529, "hole": 0.123}, "stack": {"principal_strains": [[0.0069, -0.013], [0.0135, -0.0068]], "spacing_A": 3.432, "rigid_binding_meV_per_A2": 18.94, "rise_of_second_sheet_by_the_dipole_eV": 0.001, "before_relaxing": {"symbols": ["Sn", "S", "Sn", "S", "Sn", "S", "Sn", "S", "Sn", "S", "Sn", "S", "Sn", "S", "Sn", "S", "Sn", "S", "Sn", "S", "Sn", "S", "Sn", "S", "Sn", "S", "Sn", "S", "Sn", "S", "Sn", "S", "Sn", "S", "Sn", "S", "Sn", "S", "Sn", "S", "Se", "W", "Se", "Se", "W", "Se", "Se", "W", "Se", "Se", "W", "Se", "Se", "W", "Se", "Se", "W", "Se", "Se", "W", "Se", "Se", "W", "Se", "Se", "W", "Se", "Se", "W", "Se", "Se", "W", "Se", "Se", "W", "Se", "Se", "W", "Se", "Se", "W", "Se", "Se", "W", "Se", "Se", "W", "Se", "Se", "W", "Se", "Se", "W", "Se"], "cell": [[11.842114, 0.0, 0.0], [-1.715336, 14.469898, 0.0], [0.0, 0.0, 24.103449]], "positions": [[8.971624, 2.750613, 9.953471], [6.329096, 3.037346, 9.53263], [6.011095, 2.750613, 7.0], [6.080058, 0.143366, 7.420841], [4.04672, 14.326532, 9.953471], [3.119529, 0.143366, 9.53263], [1.086192, 14.326532, 7.0], [1.155154, 11.719285, 7.420841], [9.469701, 8.538573, 9.953471], [6.827173, 8.825305, 9.53263], [6.509172, 8.538573, 7.0], [6.578134, 5.931326, 7.420841], [6.260134, 5.644593, 9.953471], [3.617606, 5.931326, 9.53263], [3.299605, 5.644593, 7.0], [3.368567, 3.037346, 7.420841], [3.050567, 2.750613, 9.953471], [0.408039, 3.037346, 9.53263], [0.090038, 2.750613, 7.0], [0.159, 0.143366, 7.420841], [9.967778, 14.326532, 9.953471], [9.040586, 0.143366, 9.53263], [7.007249, 14.326532, 7.0], [7.076211, 11.719285, 7.420841], [6.758211, 11.432552, 9.953471], [4.115683, 11.719285, 9.53263], [3.797682, 11.432552, 7.0], [3.866644, 8.825305, 7.420841], [3.548644, 8.538573, 9.953471], [0.906116, 8.825305, 9.53263], [0.588115, 8.538573, 7.0], [0.657077, 5.931326, 7.420841], [0.339077, 5.644593, 9.953471], [9.538663, 5.931326, 9.53263], [9.220662, 5.644593, 7.0], [9.289625, 3.037346, 7.420841], [0.837153, 11.432552, 9.953471], [10.03674, 11.719285, 9.53263], [9.718739, 11.432552, 7.0], [9.787701, 8.825305, 7.420841], [9.450882, 4.457377, 17.103449], [10.827144, 5.797183, 15.43646], [9.450882, 4.457377, 13.769471], [8.516278, 1.241844, 17.103449], [9.892539, 2.58165, 15.43646], [8.516278, 1.241844, 13.769471], [8.125912, 10.084559, 17.103449], [9.502173, 11.424365, 15.43646], [8.125912, 10.084559, 13.769471], [7.191307, 6.869026, 17.103449], [8.567569, 8.208832, 15.43646], [7.191307, 6.869026, 13.769471], [6.256703, 3.653494, 17.103449], [7.632964, 4.993299, 15.43646], [6.256703, 3.653494, 13.769471], [5.322098, 0.437961, 17.103449], [6.698359, 1.777766, 15.43646], [5.322098, 0.437961, 13.769471], [5.866337, 12.496209, 17.103449], [7.242598, 13.836015, 15.43646], [5.866337, 12.496209, 13.769471], [4.931732, 9.280676, 17.103449], [6.307994, 10.620482, 15.43646], [4.931732, 9.280676, 13.769471], [3.997128, 6.065143, 17.103449], [5.373389, 7.404949, 15.43646], [3.997128, 6.065143, 13.769471], [3.062523, 2.84961, 17.103449], [4.438784, 4.189416, 15.43646], [3.062523, 2.84961, 13.769471], [0.412582, 14.103975, 17.103449], [3.50418, 0.973883, 15.43646], [0.412582, 14.103975, 13.769471], [2.672157, 11.692326, 17.103449], [4.048418, 13.032132, 15.43646], [2.672157, 11.692326, 13.769471], [1.737552, 8.476793, 17.103449], [3.113814, 9.816599, 15.43646], [1.737552, 8.476793, 13.769471], [0.802948, 5.26126, 17.103449], [2.179209, 6.601066, 15.43646], [0.802948, 5.26126, 13.769471], [11.710458, 2.045727, 17.103449], [1.244605, 3.385533, 15.43646], [11.710458, 2.045727, 13.769471], [9.060516, 13.300092, 17.103449], [0.31, 0.17, 15.43646], [9.060516, 13.300092, 13.769471], [-0.522023, 10.888443, 17.103449], [0.854239, 12.228248, 15.43646], [-0.522023, 10.888443, 13.769471], [10.385487, 7.67291, 17.103449], [-0.080366, 9.012716, 15.43646], [10.385487, 7.67291, 13.769471]]}, "relaxed": {"symbols": ["Sn", "S", "Sn", "S", "Sn", "S", "Sn", "S", "Sn", "S", "Sn", "S", "Sn", "S", "Sn", "S", "Sn", "S", "Sn", "S", "Sn", "S", "Sn", "S", "Sn", "S", "Sn", "S", "Sn", "S", "Sn", "S", "Sn", "S", "Sn", "S", "Sn", "S", "Sn", "S", "Se", "W", "Se", "Se", "W", "Se", "Se", "W", "Se", "Se", "W", "Se", "Se", "W", "Se", "Se", "W", "Se", "Se", "W", "Se", "Se", "W", "Se", "Se", "W", "Se", "Se", "W", "Se", "Se", "W", "Se", "Se", "W", "Se", "Se", "W", "Se", "Se", "W", "Se", "Se", "W", "Se", "Se", "W", "Se", "Se", "W", "Se", "Se", "W", "Se"], "cell": [[11.842114, 0.0, 0.0], [-1.715336, 14.469898, 0.0], [0.0, 0.0, 23.724171]], "positions": [[8.974116, 2.766714, 9.965408], [6.333036, 3.001743, 9.557226], [6.01695, 2.771788, 7.004227], [6.088154, 0.119898, 7.382192], [4.064512, 14.33965, 9.926766], [3.132713, 0.124251, 9.56451], [1.083684, 14.346244, 7.017285], [1.160813, 11.703928, 7.416555], [9.456137, 8.567312, 9.954667], [6.813018, 8.791033, 9.570601], [6.497589, 8.553698, 7.021534], [6.580033, 5.908663, 7.421777], [6.247019, 5.650123, 9.960518], [3.607345, 5.903702, 9.550211], [3.29937, 5.668252, 7.0], [3.376461, 3.01717, 7.358286], [3.066826, 2.786377, 9.903818], [0.412275, 3.028049, 9.567197], [0.08955, 2.772458, 7.020114], [0.168968, 0.129517, 7.422317], [9.972843, 14.357673, 9.969747], [9.048052, 0.11824, 9.571675], [7.008954, 14.345993, 7.01672], [7.082677, 11.699015, 7.408305], [6.764849, 11.445012, 9.954831], [4.121167, 11.6812, 9.569904], [3.796162, 11.451339, 7.02084], [3.862383, 8.8041, 7.414416], [3.531016, 8.554395, 9.955949], [0.89094, 8.809984, 9.561568], [0.580143, 8.564082, 7.009667], [0.659181, 5.914613, 7.378943], [0.332111, 5.68833, 9.92344], [9.525056, 5.914178, 9.568669], [9.216484, 5.662972, 7.021272], [9.299137, 3.016956, 7.422816], [0.835751, 11.464419, 9.962352], [10.03816, 11.705078, 9.574646], [9.719609, 11.456614, 7.022412], [9.783517, 8.809043, 7.409855], [9.448818, 4.452376, 16.705507], [10.825617, 5.794524, 15.054541], [9.459707, 4.459175, 13.374276], [8.517556, 1.240883, 16.706129], [9.885673, 2.582233, 15.039178], [8.511353, 1.241799, 13.375434], [8.130043, 10.085255, 16.706164], [9.496912, 11.424291, 15.038495], [8.129378, 10.084385, 13.373973], [7.19696, 6.869202, 16.701482], [8.569036, 8.213205, 15.042787], [7.203243, 6.876168, 13.372688], [6.26414, 3.658269, 16.707704], [7.630428, 4.998124, 15.035061], [6.255325, 3.651841, 13.375547], [5.32252, 0.437401, 16.717285], [6.690234, 1.783005, 15.047959], [5.308252, 0.443863, 13.399612], [5.867364, 12.499331, 16.708955], [7.233939, 13.839893, 15.041415], [5.859559, 12.504079, 13.380286], [4.936805, 9.281849, 16.701125], [6.306793, 10.629641, 15.043324], [4.943924, 9.287431, 13.373928], [4.007445, 6.071446, 16.707519], [5.37527, 7.411325, 15.036006], [4.001308, 6.063236, 13.376334], [3.066705, 2.850306, 16.724171], [4.437397, 4.19446, 15.050832], [3.058358, 2.844803, 13.411968], [0.405074, 14.08962, 16.709032], [3.489427, 0.971944, 15.062966], [0.412353, 14.104294, 13.37086], [2.669862, 11.685971, 16.701642], [4.03893, 13.035283, 15.049377], [2.678152, 11.692992, 13.369287], [1.74418, 8.478807, 16.704804], [3.112657, 9.817869, 15.034492], [1.741429, 8.470292, 13.373788], [0.809237, 5.262321, 16.720942], [2.179675, 6.603082, 15.04833], [0.812111, 5.246486, 13.403247], [-0.13866, 2.034572, 16.711287], [1.235965, 3.381134, 15.065385], [-0.129089, 2.044815, 13.375376], [9.060622, 13.296695, 16.7012], [0.303195, 0.169664, 15.038903], [9.057649, 13.296725, 13.374227], [-0.519312, 10.886706, 16.700049], [0.848742, 12.22692, 15.032716], [-0.522149, 10.879876, 13.371617], [10.389938, 7.672645, 16.710664], [-0.082673, 9.010798, 15.041466], [10.395956, 7.659838, 13.383477]]}}, "notes_on_the_results": {"warnings": ["One barrier is too near zero for this method to settle the type of alignment."]}, "run_times": ["r²SCAN+rVV10 relaxation of a free sheet in VASP, on 8×8 k-points (4 atoms): 1,563 s on 16 vCPUs (AMD EPYC).", "r²SCAN and HSE06 bands of a free sheet in VASP, on 12×12 k-points (4 atoms): 526 s on 16 vCPUs (AMD EPYC).", "r²SCAN bands of a free sheet with spin–orbit coupling in VASP, on 36×36 k-points, 2 runs (3 to 4 atoms): 575 to 2,094 s each on 16 vCPUs (AMD EPYC).", "r²SCAN+rVV10 relaxation of a free sheet in VASP, on 10×10 k-points (3 atoms): 314 s on 16 vCPUs (Intel Xeon).", "r²SCAN and HSE06 bands of a free sheet in VASP, on 18×18 k-points (3 atoms): 209 s on 16 vCPUs (Intel Xeon).", "r²SCAN+rVV10 search for the stack's spacing in VASP, on 2×2 k-points (94 atoms): 4,572 s on 60 vCPUs (AMD EPYC).", "r²SCAN+rVV10 relaxation of the stack in VASP, on 2×2 k-points, 2 runs (94 atoms): 1,670 to 3,764 s each on 60 vCPUs (AMD EPYC).", "r²SCAN+rVV10 energy and dipole of the stack in VASP, on 2×2 k-points (94 atoms): 3,096 s on 60 vCPUs (Intel Xeon).", "r²SCAN+rVV10 energy and dipole of the stack's lower sheet in VASP, on 2×2 k-points (40 atoms): 725 s on 60 vCPUs (Intel Xeon).", "r²SCAN+rVV10 energy and dipole of the stack's upper sheet in VASP, on 2×2 k-points (54 atoms): 883 s on 60 vCPUs (AMD EPYC)."]}